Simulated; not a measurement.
{"formula": "BaSb2F12", "space_group": "P-1", "property": "point defect", "of": {"defect": "Ge on Sb's site"}, "method": {"name": "r²SCAN+rVV10 supercell at one k-point, searched from several starting structures in PBEsol, relaxed in VASP, given its energies by single points in our DFT code, corrected for its size, and set against HSE06's band edges", "program": "VASP 6.6.1 for the supercells' structures, with our DFT code for their energies, our DFT code for the band edges and the permittivity, and pydefect 0.10.1 for the correction", "known_error": "Twenty-four acceptors' levels were 0.26 eV from measured ones on average, and mostly too deep, and localised holes were up to 0.8 eV too deep; formation energies were 0.5 eV off for Schottky and Frenkel pairs, nearly all in halides, and a like calculation of neutral oxygen vacancies was 0.8 eV off. All those tests but the oxygen vacancies' had VASP's energies for the supercells, and not our DFT code's. The cells weren't relaxed again in our DFT code, which would usually change the energies only slightly. A capture's relaxation and emission peak are more sensitive to that."}, "notes": ["Charges from +1 to −1 were calculated, in a supercell of 60 atoms whose images lie 9.8 Å apart. There, at one mean-value k-point, away from Γ, VASP relaxed nine defect structures with PBEsol, and then, with r²SCAN+rVV10, the best at each charge that the defect held. A relaxation stops, often at its first step in the second functional, once it is predicted to gain under 4 meV more in the first or 8 meV in the second, and that gain is counted. One that runs out of steps may have up to 50 meV left. The size correction (after Kumagai and Oba) uses a static permittivity of 5.1 to 6.2 by axis.", "No charge more negative than −1 was calculated, so any level at which this Ge takes electrons into its own s shell is missing. Only the nearest neighbours are listed, so longer bonds may be left out. HSE06 often makes so wide a gap too narrow, by a few tenths of an eV or, in the widest, by over 2 eV, so levels may lie further from one edge or both than is given, and one just inside the true gap may be missed. The edges' error also passes into the formation energies of charged states, and of those with a shallow or localised carrier.", "The remaining notes are on the crystal's structure and ground state.", "The gap of a halide in r²SCAN+rVV10 is typically 25 to 35% too narrow, by our tests."], "caution": "Some of these results are doubtful; see the notes after them.", "values": {"host_band_gap_eV": 7.38, "stable_charges": [0, -1], "further_charges_may_be_stable": true, "transition_levels": [{"charges": "0/-1", "above_valence_band_eV": 3.97, "below_conduction_band_eV": 3.42, "kind": "hole localised at the defect"}], "formation_energy_with_fermi_level_at_valence_band_top_eV": {"0": 0.41, "-1": 4.37}, "formation_energy_with_fermi_level_in_mid_gap_eV": 0.41, "growth_for_these_energies": {"favours_the_defect": "most", "chemical_potentials_from_elements_at_0_K_eV": {"Ge": -8.53, "Sb": -9.34}, "in_equilibrium_with": ["F₂ gas at 1000 K and 1 bar", "solid GeF₄ from our own calculations", "solid BaGeF₆ from the Materials Project"]}, "unpaired_electrons": {"0": 1, "-1": 0}, "capture_of_a_carrier": {"charge_before": 0, "captures": "electron", "zero_phonon_line_eV": 3.42, "relaxation_energy_eV": 2.23, "mean_phonon_energy_meV": 53, "huang_rhys_factor": 42.3, "classical_barrier_to_nonradiative_capture_eV": 0.16, "emission_peak_if_radiative_eV": 1.19, "emission_width_at_300_K_eV": 0.92}}, "structure": {"cell": {"a": 4.916, "b": 4.924, "c": 8.864, "alpha": 101.96, "beta": 91.98, "gamma": 96.94}, "sites": [["Ba", "1a", 0, 0, 0], ["Sb", "2i", 0.4023, 0.3105, 0.7181], ["F", "2i", 0.1253, 0.4637, 0.8501], ["F", "2i", 0.1724, 0.9657, 0.7027], ["F", "2i", 0.2405, 0.4017, 0.547], ["F", "2i", 0.3116, 0.8524, 0.3812], ["F", "2i", 0.3781, 0.336, 0.2176], ["F", "2i", 0.4593, 0.7797, 0.092]], "relaxed_in": "r²SCAN+rVV10", "starting_structure": "a calculated one from the Materials Project"}, "ground_state": {"method": "r²SCAN+rVV10", "program": "our DFT code", "energy_above_hull_meV_per_atom": 0, "magnetic_order": "none"}, "notes_on_the_results": {"notes": ["Aligned by the mean electrostatic potential, HSE06's valence-band top lies 1.13 eV below r²SCAN+rVV10's, and its conduction-band bottom 0.51 eV above r²SCAN+rVV10's, whose gap is 5.75 eV with the supercell's settings. These values leave out spin–orbit coupling, which hardly changes the ground state's gap. Unless it is said below, a deep level stays put while those edges move, so its depth changes by that edge's shift.", "The formation energies and levels are from single points in our DFT code with r²SCAN+rVV10, at the same k-point, on the structures that VASP relaxed: the perfect cell's and the defect's at charges of +1, 0 and −1, and also as the trapped hole distorts it. The elements' energies are our DFT code's too, as the chemical potentials are. The structures, the spins, the orbitals that decide which states count and the relaxation that follows a capture are VASP's. So are r²SCAN's own gap and band edges above, and the energy by which the perfect crystal traps a carrier, which therefore compares only roughly with the energies here.", "At the level (0/−1) the hole is localised on a pair of F that were 2.66 Å apart. Its energy is taken from the orbital that it empties, in the distorted cell with that orbital filled, since r²SCAN would spread it out, and moves with the valence-band top from r²SCAN to HSE06. It isn't known whether the defect can turn positive, since no starting structure put a second hole into the first one's distortion.", "At a charge of −1, it has 6 F at 1.74 to 1.91 Å, where Sb had 6 F at 1.85 to 1.95 Å. At a charge of 0 the defect has the localised hole. It is shared by two F, which close from 2.66 to 2.05 Å and hold 54% and 45% of its orbital.", "At a charge of 0 the defect can capture an electron from the conduction-band bottom, which frees 3.42 eV. The atoms then move, by 4.2 amu^½ Å in mass-weighted distance, and give 2.23 eV to phonons, so the emission peaks at 1.19 eV. Of that relaxation, 0.57 eV is the correction for the cell's size, mostly for the ions' polarisation beyond it. The motion and its forces are only those within the cell. By the forces that set off that motion, the phonons' mean energy is 53 meV, and so the Huang–Rhys factor is 42. That makes the band 0.81 eV wide at half its height in the cold, and 0.92 eV at 300 K. The two states' parabolas cross 0.16 eV up, which is the classical barrier to capture without light. Any error in HSE06's gap passes into these energies. Stiff modes rule the phonons' mean energy, so the Huang–Rhys factor is a lower bound. The electron is taken from its band's edge, though by this method it first traps itself in this crystal, by 1.30 eV, which would lower the zero-phonon line by as much. In our tests in GaN, this method's emission peaks were 0.15 to 0.9 eV too low.", "These further numbers aren't settled. A state at a charge of +1 isn't counted, since this method can't put a further, loosely held hole on the same footing as the trapped first one. If it is counted, then by r²SCAN+rVV10's own states, at +1, 0 and −1, without the trapped one, (+1/0) lies 0.70 eV above the valence-band top.", "By this method a hole also traps itself in the perfect crystal, by 1.55 eV, so no more than the rest of its depth binds it to the defect.", "F₂ is taken as no richer than at 1000 K and 1 bar, and all else is at 0 K. With the Fermi level less than 3.01 eV below the conduction-band bottom its energy is below zero, so it would form until it had pushed the Fermi level back.", "The remaining notes are on the crystal's structure and ground state.", "The crystal's relaxation began in space group P1 with 15 atoms in the primitive cell, and ended within 0.03 Å of the higher symmetry of space group P-1."]}, "run_times": {"this_property": ["Our DFT code, r²SCAN single point (15 atoms, 48 k-points): 14 s on 4 vCPUs (AMD EPYC).", "Our DFT code, r²SCAN single point (15 atoms, 192 k-points): 14 s on 16 vCPUs (AMD EPYC).", "Our DFT code, r²SCAN single point with band energies, 2 runs (15 atoms): 9 s (96 k-points, bands at 4 k-points) and 17 s (48 k-points, bands at 184 k-points) on 16 vCPUs (AMD EPYC).", "Our DFT code, r²SCAN single point with band energies (15 atoms, 48 k-points, bands at 37 k-points): 22 s on 4 vCPUs (AMD EPYC).", "Our DFT code, HSE06 single point with band energies (15 atoms, 24 k-points, bands at 3 k-points): 69 s on 16 vCPUs (AMD EPYC).", "Our DFT code, r²SCAN DFPT Γ-point phonons, permittivity and Born charges with their ground state (15 atoms, 48 k-points, further k-points of its own for the field's response): 32 s on 16 vCPUs (AMD EPYC).", "pydefect, finite-size charge corrections, 20 runs: 2 to 3 s each on 4 vCPUs (AMD EPYC), summing to 58 s.", "Our DFT code, r²SCAN+rVV10 single point, 5 runs (60 atoms, 1 k-point): from 18 s (charged cell) to 49 s (spin-polarised) on 4 vCPUs (Intel Xeon), summing to 2.6 min.", "Our DFT code, r²SCAN+rVV10 single point with band energies, 2 runs (15 atoms, 96 k-points): 45 s (bands at 4 k-points) and 71 s (bands at 14 k-points) on 4 vCPUs (Intel Xeon).", "Its runs, timed or not, include those on the perfect crystal, and any on an element, but not those behind its hull of competing phases."]}}